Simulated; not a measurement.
{"formula": "Cs2Ni2PtSe4", "space_group": "Fmmm", "property": "effective masses", "method": {"name": "r²SCAN+rVV10 without spin–orbit coupling or phonons, as the bare bands' conductivity masses, averaged over each edge's carriers at 300 K", "program": "The DFT code and BoltzTraP2 26.3.1", "known_error": "We have no test on the edges of a gap that may lie between d levels, whose masses depend strongly on the functional."}, "notes": ["A carrier's mass is the harmonic mean over directions.", "The distance to the next band is the least at one k-point, among the states within 0.1 eV of the edge.", "Spin–orbit coupling on its heavy atoms can change the masses markedly.", "Values are capped at 50 mₑ. A heavier mass is only rough, and the interpolation's noise can make it far too light.", "Coordinates of k are in the reciprocal axes of the conventional cell."], "caution": "Some of these results are doubtful; see the notes after them.", "structure": {"cell": {"a": 6.149, "b": 11.07, "c": 14.02}, "sites": [["Cs", "8i", 0, 0, 0.3436], ["Ni", "8e", 0.25, 0.25, 0], ["Pt", "4a", 0, 0, 0], ["Se", "16m", 0, 0.174, 0.1098]], "relaxed_in": "r²SCAN+rVV10", "starting_structure": "a calculated one from the Open Quantum Materials Database"}, "values": {"electron_mass_mₑ": 1.7, "electron_masses_by_direction_mₑ": {"along a": 1.4, "along b": 1.7, "along c": 2.4}, "electron_density_of_states_mass_mₑ": 6.0, "effective_density_of_conduction_states_at_300_K_per_cm3": 3.7e+20, "conduction_bottom_at": "near k = (0.37, 0.43, 1)", "distance_to_the_next_conduction_band_eV": 0.14, "hole_mass_mₑ": 1.9, "hole_masses_by_direction_mₑ": {"along a": 1.1, "along b": 1.4, "along c": "over 50"}, "hole_density_of_states_mass_mₑ": 5.0, "effective_density_of_valence_states_at_300_K_per_cm3": 2.8e+20, "valence_top_at": "near k = (0.7, 0, 0)", "distance_to_the_next_valence_band_eV": 0.15}, "ground_state": {"method": "r²SCAN+rVV10", "program": "dft", "energy_above_hull_meV_per_atom": 1, "magnetic_order": "none"}, "notes_on_the_results": {"notes": ["Holes, whose edge lies at a point near k = (0.7, 0, 0): 1.15 mₑ along a, 1.38 along b and 88 along c, with a harmonic mean of 1.87. Their density-of-states mass, with all bands and valleys, is 5.02 mₑ. At the edge's own wavevector, the next band lies 0.33 eV lower. Among the states within 0.1 eV of the edge, that vertical distance falls to about 0.15 eV.", "HSE06 puts the conduction bottom near k = (0.2, 0.6, 1), so the electrons' masses may differ from these.", "HSE06 puts the valence top near k = (0.2, 1, 0.33), so the holes' masses may differ from these.", "The gap of these bands, 1.04 eV, is well under HSE06's with spin–orbit coupling, 1.90, but HSE06 can overstate the gaps of such compounds, so either may be the nearer.", "The remaining notes are on the crystal's structure and ground state.", "At its size, the gap in r²SCAN+rVV10 is typically 20 to 40% too narrow, by our tests, and can be under half the real one."]}, "run_times": {"this_property": ["r²SCAN+rVV10 single point with band energies, 2 runs (9 atoms, 45 k-points): 15 s (bands at 2 k-points) and 29 s (bands at 51 k-points) on 4 vCPUs (Intel Xeon).", "r²SCAN+rVV10 single point with band energies, 4 runs (9 atoms, 45 k-points): from 9 s (bands at 264 k-points) to 21 s (bands at 320 k-points) on 16 vCPUs, summing to 59 s.", "BoltzTraP2, band interpolation and Boltzmann transport (9 atoms, 5 bands, 555 irreducible k-points): 5 s on 4 vCPUs (AMD EPYC).", "Together these used 19 vCPU-minutes."]}}